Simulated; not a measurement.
{"formula": "Co3O4", "space_group": "Fd-3m", "property": "band gap", "method": {"name": "HSE06, without phonons or spin–orbit coupling", "program": "dft", "known_error": "In our tests on 44 magnetic insulators of 3d metals, HSE06 missed the measured gap, mostly an edge of absorption, by 0.7 eV on average, and was usually too wide."}, "notes": ["Whether the gap is direct is judged in the zone of the magnetic cell, which is twice as large as the crystal's primitive cell and folds its bands.", "Excitations within a partly filled d shell can absorb light far below this gap.", "The remaining notes are on the crystal's structure and ground state.", "r²SCAN+U can choose the wrong magnetic order, or give one to a crystal that really has none."], "values": {"band_gap_eV": 3.39, "gap_type": "indirect", "least_direct_gap_eV": 3.47, "sizes_of_the_largest_moments_within_atomic_spheres_μB": {"Co": 2.48}}, "measured": ["Measured: ordered moment 3.25 μB (for Co, 4.2 K, Co2+ site).", "Measured: ordered moment 3.02 μB (normal spinel, for Co).", "Measured: ordered moment 3.26 μB (spinel, for Co, 4.2 K, Co2+ on tetrahedral A sites)."], "structure": {"origin_choice": 2, "cell": {"a": 8.085}, "sites": [["Co", "8a", 0.125, 0.125, 0.125], ["Co", "16d", 0.5, 0.5, 0.5], ["O", "32e", 0.2639, 0.2639, 0.2639]], "relaxed_in": "r²SCAN+U (U = 2.3 eV on Co)", "starting_structure": "a calculated one from the Materials Project"}, "ground_state": {"method": "r²SCAN+U", "program": "dft", "energy_above_hull_meV_per_atom": 0, "band_gap_eV": 2.38, "magnetic_order": "antiferromagnetic"}, "notes_on_the_results": {"notes": ["The remaining notes are on the crystal's structure and ground state.", "The crystal's relaxation began in space group Imma with 14 atoms in the primitive cell, and ended within 0.03 Å of the higher symmetry of space group Fd-3m."]}, "run_times": {"this_property": ["HSE06 single point with band energies (28 atoms, 32 k-points, bands at 1 k-point, spin-polarised): 79 s on 16 vCPUs (AMD EPYC)."]}}